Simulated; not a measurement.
{"formula": "LaMn3Cr4O12", "space_group": "Im-3", "property": "phonon spectrum", "method": {"name": "harmonic phonons by finite displacements in r²SCAN+U", "program": "The DFT code for the forces and phonopy 4.13 for the interpolation, with our own scripts for the force constants and sums", "known_error": "In our tests of r²SCAN on magnetic insulators, mostly with a U, the highest optical frequency at Γ, without any longitudinal shift, was typically 1% from the measured one and at worst 35% (17 crystals), and the entropy, which lacks the spins' part, up to 22% too low (4)."}, "notes": ["The force constants are from frozen waves at 3 distinct wavevectors, on a superlattice that is at least 12 Å across.", "Its magnetic state has less symmetry than its space group, as has any distortion that comes with it, which can split modes, and where it makes two kinds of one named point, the softer is listed.", "The LO–TO splitting is from Born charges and ε∞ found by perturbation theory with PBEsol+U, on the crystal as relaxed in PBEsol+U, with a U of 2.8 eV on Cr and 3.9 eV on Mn, so the longitudinal modes and the highest frequency are less sure than the rest.", "The optical frequencies at Γ are without the shift of the longitudinal modes.", "The sums over the modes are given whether or not the crystal survives to each temperature, and leave out anharmonicity, thermal expansion and the spins' part.", "An instability between the calculated wavevectors could be missed, as could a weak one to a uniform strain.", "The Debye temperature is that of a Debye spectrum with the same mean frequency, and can lie far from the usual one, which rests on the sound waves.", "The dispersion's lines are in the reciprocal axes of the conventional cell, and run from Γ up to the wave that doubles the primitive cell. A point with * is interpolated, which is least sure for the lowest branches, and can make a real mode imaginary. At ζ = 0 the longitudinal modes have their shift for that direction.", "The remaining notes are on the crystal's structure and ground state.", "In our tests on oxides, the gap in r²SCAN with a U missed measured ones by 0.5 eV on average, and was about as often too wide as too narrow.", "r²SCAN+U can choose the wrong magnetic order, or give one to a crystal that really has none."], "values": {"has_imaginary_modes": false, "highest_frequency_cm-1": 692, "optical_frequencies_at_gamma_cm-1": [112, 112, 112, 142, 142, 142, 195, 195, 195, 238, 238, 239, 239, 239, 253, 261, 261, 261, 323, 323, 323, 338, 338, 338, 341, 341, 416, 416, 416, 430, 430, 430, 461, 499, 499, 499, 532, 539, 539, 539, 544, 544, 553, 558, 558, 558, 567, 567, 567, 594, 594, 594, 611, 611, 659, 659, 659], "highest_longitudinal_frequency_at_gamma_cm-1": 678, "frequencies_at_zone_boundary_cm-1": {"N": [103, 109, 120, 120, 129, 152, 153, 161, 167, 168, 188, 198, 204, 214, 222, 265, 265, 274, 276, 285, 292, 296, 308, 313, 320, 331, 346, 375, 386, 387, 395, 395, 397, 401, 412, 474, 501, 510, 511, 528, 529, 543, 544, 547, 552, 552, 556, 556, 562, 567, 567, 575, 587, 608, 610, 614, 673, 679, 681, 692], "H": [127, 127, 127, 139, 139, 139, 159, 159, 159, 194, 194, 194, 214, 214, 214, 231, 231, 231, 313, 313, 313, 316, 316, 316, 316, 327, 327, 361, 361, 361, 386, 386, 386, 419, 419, 497, 510, 510, 510, 531, 531, 531, 539, 539, 539, 556, 556, 556, 559, 559, 573, 573, 573, 592, 629, 629, 672, 672, 672, 679]}, "dispersion_cm-1": {"(ζ, 0, 0)": {"ζ = 0": [0, 0, 0, 112, 112, 113, 142, 142, 154, 195, 195, 195, 238, 238, 239, 239, 239, 253, 261, 261, 268, 323, 323, 325, 338, 338, 341, 341, 347, 416, 416, 417, 430, 430, 443, 461, 499, 499, 500, 532, 539, 539, 544, 544, 553, 557, 558, 558, 567, 567, 567, 594, 594, 594, 611, 611, 659, 659, 659, 678], "ζ = 1/2*": [88, 92, 119, 123, 129, 134, 151, 152, 180, 183, 196, 197, 204, 206, 215, 228, 262, 265, 285, 291, 302, 306, 308, 313, 333, 334, 335, 365, 370, 376, 386, 410, 411, 413, 419, 479, 503, 506, 515, 531, 531, 535, 539, 545, 551, 554, 558, 559, 561, 562, 573, 575, 584, 597, 613, 623, 671, 673, 674, 686], "ζ = 1": [127, 127, 127, 139, 139, 139, 159, 159, 159, 194, 194, 194, 214, 214, 214, 231, 231, 231, 313, 313, 313, 316, 316, 316, 316, 327, 327, 361, 361, 361, 386, 386, 386, 419, 419, 497, 510, 510, 510, 531, 531, 531, 539, 539, 539, 556, 556, 556, 559, 559, 573, 573, 573, 592, 629, 629, 672, 672, 672, 679]}, "(ζ, ζ, 0)": {"ζ = 0": [0, 0, 0, 112, 112, 113, 142, 142, 154, 195, 195, 195, 238, 238, 239, 239, 239, 253, 261, 261, 268, 323, 323, 325, 338, 338, 341, 341, 347, 416, 416, 417, 430, 430, 443, 461, 499, 499, 500, 532, 539, 539, 544, 544, 553, 557, 558, 558, 567, 567, 567, 594, 594, 594, 611, 611, 659, 659, 659, 678], "ζ = 1/4*": [65, 70, 117, 118, 119, 122, 145, 147, 164, 191, 192, 194, 207, 213, 220, 250, 254, 263, 280, 285, 287, 310, 319, 320, 322, 329, 338, 359, 369, 401, 404, 409, 414, 419, 423, 470, 500, 504, 505, 532, 534, 542, 543, 548, 550, 555, 556, 559, 560, 565, 573, 582, 589, 599, 610, 615, 666, 670, 671, 685], "ζ = 1/2": [103, 109, 120, 120, 129, 152, 153, 161, 167, 168, 188, 198, 204, 214, 222, 265, 265, 274, 276, 285, 292, 296, 308, 313, 320, 331, 346, 375, 386, 387, 395, 395, 397, 401, 412, 474, 501, 510, 511, 528, 529, 543, 544, 547, 552, 552, 556, 556, 562, 567, 567, 575, 587, 608, 610, 614, 673, 679, 681, 692]}, "(ζ, ζ, ζ)": {"ζ = 0": [0, 0, 0, 112, 112, 113, 142, 142, 154, 195, 195, 195, 238, 238, 239, 239, 239, 253, 261, 261, 268, 323, 323, 325, 338, 338, 341, 341, 347, 416, 416, 417, 430, 430, 443, 461, 499, 499, 500, 532, 539, 539, 544, 544, 553, 557, 558, 558, 567, 567, 567, 594, 594, 594, 611, 611, 659, 659, 659, 678], "ζ = 1/2*": [120, 120, 120, 131, 131, 131, 163, 165, 170, 170, 170, 211, 211, 211, 233, 264, 264, 264, 285, 286, 286, 286, 318, 320, 343, 343, 343, 375, 377, 377, 377, 381, 403, 403, 403, 464, 502, 502, 502, 537, 540, 547, 547, 547, 552, 556, 556, 556, 568, 568, 568, 579, 585, 610, 610, 610, 683, 683, 683, 688], "ζ = 1": [127, 127, 127, 139, 139, 139, 159, 159, 159, 194, 194, 194, 214, 214, 214, 231, 231, 231, 313, 313, 313, 316, 316, 316, 316, 327, 327, 361, 361, 361, 386, 386, 386, 419, 419, 497, 510, 510, 510, 531, 531, 531, 539, 539, 539, 556, 556, 556, 559, 559, 573, 573, 573, 592, 629, 629, 672, 672, 672, 679]}}, "density_of_states": {"bin_width_cm-1": 40, "percent_of_modes": [0, 1, 4, 8, 8, 6, 6, 8, 7, 7, 5, 1, 5, 16, 9, 4, 4, 2]}, "mean_frequency_cm-1": 390, "mean_frequency_by_element_cm-1": {"La": 143, "Mn": 258, "Cr": 325, "O": 466}, "debye_temperature_of_the_mean_frequency_K": 748, "widest_gap_cm-1": 30, "branch_groups": [{"branches": 35, "range_cm-1": [0, 443], "kinetic_energy_percent": {"O": 39, "Cr": 30, "Mn": 22}}, {"branches": 21, "range_cm-1": [461, 629], "kinetic_energy_percent": {"O": 89}}, {"branches": 4, "range_cm-1": [659, 692], "kinetic_energy_percent": {"O": 89}}], "zero_point_energy_meV_per_atom": 72.6, "vibrational_free_energy_meV_per_atom": {"50 K": 72, "100 K": 72, "200 K": 65, "298 K": 52, "600 K": -24, "1000 K": -179}, "vibrational_entropy_J_per_K_mol_atoms": {"50 K": 0.6, "100 K": 3.0, "200 K": 9.8, "298 K": 16.2, "600 K": 30.9, "1000 K": 43.0}, "isochoric_heat_capacity_J_per_K_mol_atoms": {"50 K": 1.7, "100 K": 6.0, "200 K": 13.8, "298 K": 18.3, "600 K": 22.9, "1000 K": 24.2}, "isochoric_specific_heat_at_298_K_J_per_g_K": 0.521, "mean_on_site_force_constant_N_per_m": {"La": 194, "Mn": 293, "Cr": 368, "O": 227}, "rms_displacement_along_one_axis_at_298_K_Å": {"La": 0.059, "Mn": 0.07, "Cr": 0.052, "O": 0.07}, "rms_displacement_along_one_axis_at_0_K_Å": {"La": 0.031, "Mn": 0.04, "Cr": 0.034, "O": 0.052}}, "structure": {"cell": {"a": 7.409}, "sites": [["La", "2a", 0, 0, 0], ["Mn", "6b", 0, 0.5, 0.5], ["Cr", "8c", 0.25, 0.25, 0.25], ["O", "24g", 0, 0.1772, 0.3098]], "relaxed_in": "r²SCAN+U (U = 1.7 eV on Mn and 1 eV on Cr)", "starting_structure": "a calculated one from the Materials Project"}, "ground_state": {"method": "r²SCAN+U", "program": "dft", "energy_above_hull_meV_per_atom": 0, "magnetic_order": "antiferromagnetic"}, "notes_on_the_results": {"notes": ["The zone's boundary is listed only where a wave doubles the cell. The softest mode there has 58% of its kinetic energy on La, 22% on Mn and 12% on Cr, and moves the atoms mostly across the wavevector.", "The forces are those of its calculated antiferromagnetic order at 0 K."]}, "run_times": {"this_property": ["r²SCAN+U single point, 49 runs (spin-polarised): from 29 s (40 atoms, 108 k-points) to 3.7 min (80 atoms, 54 k-points) on 16 vCPUs (AMD EPYC), summing to 1.9 h.", "PBEsol+U single point, 2 runs (40 atoms, 3×3×3 k-mesh, spin-polarised): 18 to 21 s each on 4 vCPUs (AMD EPYC).", "PBEsol+U single point (40 atoms, 5×5×5 k-mesh, spin-polarised): 14 s on 16 vCPUs (AMD EPYC).", "PBEsol+U search for the lowest filling of the orbitals (40 atoms, 2×2×2 k-mesh, spin-polarised, light settings): 38 s on 4 vCPUs (AMD EPYC).", "PBEsol+U relaxation (40 atoms, 3×3×3 k-mesh, spin-polarised, 7 steps): 22 s on 16 vCPUs (AMD EPYC).", "PBEsol+U single point with band energies, 2 runs (40 atoms, 5×5×5 k-mesh, spin-polarised): 22 s (bands at 2 k-points) and 28 s (bands at 15 k-points) on 16 vCPUs (AMD EPYC).", "PBEsol+U DFPT permittivity and Born charges with their ground state (40 atoms, 54 k-points, further k-points of its own for the field's response, spin-polarised): 87 s on 16 vCPUs (AMD EPYC).", "phonopy, phonon spectrum and thermal properties from given force constants (20 atoms): 4 s on 4 vCPUs (Intel Xeon).", "phonopy, phonon density of states from given force constants (20 atoms): 2 s on 4 vCPUs (Intel Xeon).", "phonopy, phonon dispersion from given force constants (20 atoms): 2 s on 4 vCPUs (Intel Xeon).", "Together these used 31 vCPU-hours."]}}